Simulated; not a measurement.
{"formula": "Mg2ZrSn", "space_group": "P4/mmm", "property": "relaxed structure and formation energy", "method": {"name": "r²SCAN", "program": "dft", "known_error": "On alloys and other crystals with few anions or none in our tests, it missed measured formation enthalpies by 0.05 eV per atom and volumes by 1.5% on average. Its competing phases and elements may have used any of our builds. Put on one zero, their energies agreed within 0.13 meV per atom in nine of ten, but about one magnetic run in fifty ended in another state."}, "notes": ["A learned potential took the relaxation's first steps, and DFT finished it. No distortion of lower symmetry was looked for, except any that an order of spins or orbitals brings, so the crystal may be unstable against one.", "The values with spin–orbit coupling rest on a further run, with no atom moved and the spins started along c. All the others leave it out.", "The hull is built from a list of measured and predicted phases of these elements, in the same method. Most of those were relaxed by a learned potential and then loosely by DFT, which in a few left the potential's cell as it was.", "In our tests the cohesive energies of 22 transition metals missed by 0.4 eV per atom on average, and a compound carries its elements' errors in proportion.", "The states at the Fermi level are averaged over about 0.1 eV.", "The formation energy is relative to hcp Mg, ω-Zr (lower in r²SCAN than its usual form) and grey Sn.", "Our list of phases has no other structure of this formula, so none was compared.", "r²SCAN puts grey tin, the reference for Sn, about 0.1 eV per atom too far below white tin, the metal (against the real difference in Mehl et al., arXiv:2010.07168). So a metal's formation energy can be about 0.1 eV too high for each Sn atom, as our fit to measured intermetallics also finds, with a wide scatter. That changes its energy above the hull only where elemental Sn is a competing phase."], "caution": "Some of these results are doubtful; see the notes after them.", "values": {"formation_energy_eV_per_atom": -0.313, "energy_above_hull_meV_per_atom": 18, "cohesive_energy_eV_per_atom": 3.41, "band_gap_eV": 0.0, "states_at_fermi_level_per_eV_per_atom": 0.37, "unenhanced_sommerfeld_coefficient_mJ_per_K2_per_mol_of_atoms": 0.86, "density_g_per_cm3": 5.06, "volume_Å3_per_atom": 21.23, "magnetic_order": "antiferromagnetic", "kind_of_order_is_decided_in_this_method": false, "net_moment_μB_per_formula_unit": 0.0, "formation_energy_with_spin_orbit_eV_per_atom": -0.314, "band_gap_with_spin_orbit_eV": 0.0, "states_at_fermi_level_with_spin_orbit_per_eV_per_atom": 0.36, "dimensions_of_bonding": 3, "is_polar": false, "nearest_neighbours_Å": {"Mg–Mg": 3.07, "Zr–Sn": 3.07}, "neighbours": {"Mg": "4 Mg at 3.07 Å, 4 Zr at 3.13 Å and 4 Sn at 3.13 Å [cuboctahedron]", "Zr": "4 Sn at 3.07 Å and 8 Mg at 3.13 Å", "Sn": "4 Zr at 3.07 Å and 8 Mg at 3.13 Å [cuboctahedron]"}, "lowest_mixture_of_other_formulas": [{"formula": "Zr5Sn3", "space_group": "P6_3/mcm", "share_of_atoms": 0.4, "formation_energy_eV_per_atom": -0.633, "structure_is_from": "the Materials Project"}, {"formula": "Mg2Sn", "space_group": "Fm-3m", "share_of_atoms": 0.3, "formation_energy_eV_per_atom": -0.26, "structure_is_from": "the Materials Project"}, {"formula": "Mg", "share_of_atoms": 0.3}], "energy_above_that_mixture_meV_per_atom": 18}, "structure": {"cell": {"a": 4.339, "c": 4.51}, "sites": [["Mg", "2e", 0, 0.5, 0.5], ["Zr", "1a", 0, 0, 0], ["Sn", "1c", 0.5, 0.5, 0]], "relaxed_in": "r²SCAN", "before_relaxation": {"source": "a calculated one from the Alexandria database", "space_group": "P4/mmm", "cell": {"a": 4.352, "c": 4.532}, "sites": [["Mg", "2e", 0, 0.5, 0.5], ["Zr", "1a", 0, 0, 0], ["Sn", "1c", 0.5, 0.5, 0]]}}, "notes_on_the_results": {"notes": ["The relaxed crystal is itself among the listed phases, one from Alexandria.", "The magnetic order is undecided, since the lowest states are too close to rank with confidence. Only some starts reach its moments, and DFT often gives such a metal moments that the real one lacks, so this one's may not be real."]}, "run_times": {"relaxation_and_ground_state": ["The learned potential PET-MAD, first guess at the structure, which DFT may not use (4 atoms): 9 s on 4 vCPUs (AMD EPYC).", "r²SCAN single point, 13 runs: from 2 s (4 atoms, 360 k-points, light settings) to 68 s (8 atoms, 1,458 k-points, spin-polarised) on 4 vCPUs, summing to 2.9 min.", "r²SCAN relaxation, 4 runs (4 atoms): from 12 s (2,420 k-points, 4 steps) to 31 s (2,916 k-points, 4 steps) on 4 vCPUs, summing to 73 s.", "r²SCAN single point with band energies (8 atoms, 1,458 k-points, bands at 231 k-points, spin-polarised): 2.5 min on 4 vCPUs (Intel Xeon Platinum 8259CL).", "r²SCAN single point with density of states (8 atoms, 128 k-points, 1,024-point k-mesh for the density of states, spin-polarised): 9 s on 16 vCPUs (AMD EPYC).", "r²SCAN+SOC single point with density of states (8 atoms, 128 k-points, 1,024-point k-mesh for the density of states): 2.2 min on 16 vCPUs (AMD EPYC).", "Together these used 64 vCPU-minutes."]}}